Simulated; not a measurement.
{"formula": "CsMnSe2", "space_group": "C2/c", "property": "relaxed structure and formation energy", "method": {"name": "r²SCAN+rVV10", "program": "dft"}, "notes": ["The hull is built from a list of measured and predicted phases of these elements, in the same method. Most of those were relaxed by a learned potential and then loosely by DFT, which in a few left the potential's cell as it was.", "In our tests the cohesive energies of 22 transition metals missed by 0.4 eV per atom on average, and a compound carries its elements' errors in proportion.", "The formation energy is relative to bcc Cs, antiferromagnetic δ-Mn (lower in r²SCAN+rVV10 than its usual form) and trigonal Se.", "Its gap is called direct or indirect in the zone of the magnetic cell, which is twice as large as the crystal's primitive cell and folds its bands.", "Without a U, the gap in r²SCAN+rVV10 of a compound with moments on an open d shell can be several times too narrow.", "r²SCAN+rVV10 can choose the wrong magnetic order, or give one to a crystal that really has none."], "caution": "Some of these results are doubtful; see the notes after them.", "values": {"formation_energy_eV_per_atom": -1.076, "energy_above_hull_meV_per_atom": 63, "cohesive_energy_eV_per_atom": 3.49, "band_gap_eV": 0.47, "gap_is_direct": false, "least_direct_gap_eV": 0.54, "density_g_per_cm3": 4.46, "volume_Å3_per_atom": 32.15, "magnetic_order": "antiferromagnetic", "kind_of_order_is_decided_in_this_method": true, "net_moment_μB_per_formula_unit": 0.0, "dimensions_of_bonding": 3, "is_polar": false, "nearest_neighbours_Å": {"Mn–Se": 2.39, "Cs–Se": 3.68}, "neighbours": {"Cs": "10 Se at 3.68 to 4.09 Å and 4 Mn (2 at 3.93 and 2 at 3.96 Å)", "Mn": "4 Se (2 at 2.39 and 2 at 2.40 Å) [MnSe₄, with angles of 98, 99 and 135°]", "Se": "2 Mn at 2.39 and 2.40 Å (81° apart) and 5 Cs at 3.68 to 4.09 Å"}, "shortest_distances_of_other_pairs_Å": {"Mn–Mn": 3.12}, "lowest_mixture_of_other_formulas": [{"formula": "Cs2Mn3Se4", "space_group": "Ibam", "share_of_atoms": 0.75, "formation_energy_eV_per_atom": -1.233, "structure_is_from": "the Materials Project"}, {"formula": "Cs2Se5", "space_group": "P2_12_12_1", "share_of_atoms": 0.146, "formation_energy_eV_per_atom": -0.75, "structure_is_from": "the Materials Project"}, {"formula": "Cs2Se3", "space_group": "Cmc2_1", "share_of_atoms": 0.104, "formation_energy_eV_per_atom": -1.013, "structure_is_from": "the Materials Project"}], "energy_above_that_mixture_meV_per_atom": 63}, "structure": {"cell": {"a": 6.889, "b": 13.357, "c": 6.249, "beta": 116.54}, "sites": [["Cs", "4e", 0, 0.1426, 0.25], ["Mn", "4e", 0, 0.5006, 0.25], ["Se", "8f", 0.149, 0.3829, 0.0751]], "relaxed_in": "r²SCAN+rVV10", "before_relaxation": {"source": "a calculated one from the Alexandria database", "space_group": "C2/c", "cell": {"a": 8.239, "b": 12.301, "c": 5.947, "beta": 110.5}, "sites": [["Cs", "4e", 0, 0.151, 0.25], ["Mn", "4e", 0, 0.5029, 0.25], ["Se", "8f", 0.1975, 0.4134, 0.1005]]}}, "notes_on_the_results": {"notes": ["DFT reaches this structure both by itself and after a learned potential has taken the relaxation's first steps. No distortion of lower symmetry was looked for, except any that an order of spins or orbitals brings, so the crystal may be unstable against one.", "The crystal's relaxation moved far from the starting structure.", "Through its 4 Se, Mn shares edges with 2 Mn. That count leaves out Cs.", "Another structure of this formula, one from Alexandria in space group P-1, lies 13 meV per atom above the crystal."], "on_the_method": {"known_error": "On compounds with a large volume per atom in our tests, it missed measured formation enthalpies by 0.06 eV per atom and volumes by 1.7% on average. Its competing phases and elements may have used any of our builds. Put on one zero, their energies agreed within 0.13 meV per atom in nine of ten, but about one magnetic run in fifty ended in another state."}}, "run_times": {"relaxation_and_ground_state": ["The learned potential PET-OMat, first guess at the structure, which DFT may not use (8 atoms): 12 s on 4 vCPUs (AMD EPYC).", "r²SCAN+rVV10 single point, 6 runs (spin-polarised): from 7 s (8 atoms, 36 k-points) to 3.0 min (16 atoms, 168 k-points) on 4 vCPUs, summing to 6.0 min.", "r²SCAN+rVV10 single point, 28 runs (spin-polarised): from 10 s (8 atoms, 160 k-points, light settings) to 75 s (32 atoms, 60 k-points, light settings) on 16 vCPUs, summing to 9.6 min.", "r²SCAN+rVV10 relaxation, 5 runs (8 atoms, spin-polarised): from 24 s (150 k-points, 2 steps) to 3.9 min (150 k-points, 12 steps) on 4 vCPUs, summing to 7.0 min.", "r²SCAN+rVV10 relaxation, 7 runs (spin-polarised): from 11 s (16 atoms, 48 k-points, 2 steps) to 80 s (16 atoms, 75 k-points, 8 steps) on 16 vCPUs, summing to 4.8 min.", "r²SCAN+rVV10 single point with band energies (16 atoms, 90 k-points, bands at 153 k-points, spin-polarised): 54 s on 16 vCPUs (AMD EPYC).", "r²SCAN+rVV10 single point with band energies (16 atoms, 90 k-points, bands at 32 k-points, spin-polarised): 4 s on one H100 GPU.", "Together these used 4.9 vCPU-hours and 4 s of an H100."]}}